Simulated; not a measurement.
{"formula": "Y7CoI12", "space_group": "R-3", "property": "relaxed structure and formation energy", "method": {"name": "r²SCAN+rVV10", "program": "our DFT code"}, "notes": ["A learned potential took the relaxation's first steps, and DFT finished it. No distortion of lower symmetry was looked for, except any that an order of spins or orbitals brings, so the crystal may be unstable against one.", "The values with spin–orbit coupling rest on a further run, with no atom moved. All the others leave it out. In our tests on six compounds, our DFT code and VASP differed by 0.01 eV per atom on average in the coupling's effect on the formation energy.", "The hull is built from a list of measured and predicted phases of these elements, in the same method. Most of those were relaxed by a learned potential and then loosely by DFT, which in a few left the potential's cell as it was.", "In our tests the cohesive energies of 22 transition metals missed by 0.4 eV per atom on average, and a compound carries its elements' errors in proportion.", "A label such as Y1 counts that element's sites, in the structure's order.", "Our list of phases has no other structure of this formula, so none was compared."], "caution": "Some of these results are doubtful; see the notes after them.", "structure": {"cell": {"a": 15.338, "c": 10.704}, "sites": [["Y", "3a", 0, 0, 0], ["Y", "18f", 0.043, 0.1562, 0.3629], ["Co", "3b", 0, 0, 0.5], ["I", "18f", 0.0159, 0.5872, 0.1594], ["I", "18f", 0.0509, 0.1818, 0.8392]], "relaxed_in": "r²SCAN+rVV10", "before_relaxation": {"source": "a calculated one from the Materials Cloud three-dimensional crystals database, as copied in the data set Massive Atomic Diversity", "space_group": "R-3", "cell": {"a": 15.192, "c": 10.526}, "sites": [["Y", "3a", 0, 0, 0], ["Y", "18f", 0.0433, 0.1568, 0.3606], ["Co", "3b", 0, 0, 0.5], ["I", "18f", 0.0159, 0.587, 0.1594], ["I", "18f", 0.0511, 0.183, 0.8393]]}}, "values": {"formation_energy_eV_per_atom": -1.407, "energy_above_hull_meV_per_atom": 0, "cohesive_energy_eV_per_atom": 4.05, "band_gap_eV": 0.32, "gap_is_direct": false, "least_direct_gap_eV": 0.35, "density_g_per_cm3": 5.04, "volume_Å3_per_atom": 36.34, "magnetic_order": "none", "formation_energy_with_spin_orbit_eV_per_atom": -1.391, "band_gap_with_spin_orbit_eV": 0.32, "least_direct_gap_with_spin_orbit_eV": 0.35, "dimensions_of_bonding": 3, "is_polar": false, "nearest_neighbours_Å": {"Y–Co": 2.6, "Y–I": 3.03}, "neighbours": {"Y1": "6 I at 3.03 Å [YI₆ octahedron]", "Y2": "1 Co at 2.60 Å, 5 I at 3.10 to 3.33 Å and 4 Y (2 at 3.64 and 2 at 3.71 Å)", "Co": "6 Y at 2.60 Å [octahedron]", "I1": "3 Y (1 at 3.10, 1 at 3.14 and 1 at 3.33 Å)", "I2": "3 Y (1 at 3.03, 1 at 3.18 and 1 at 3.19 Å)"}, "lowest_mixture_of_other_formulas": [{"formula": "Y6CoI10", "space_group": "P-1", "share_of_atoms": 0.85, "formation_energy_eV_per_atom": -1.381, "structure_is_from": "the Materials Project"}, {"formula": "YI2", "space_group": "R3m", "share_of_atoms": 0.15, "formation_energy_eV_per_atom": -1.493, "structure_is_from": "Alexandria"}], "energy_above_that_mixture_meV_per_atom": -9}, "notes_on_the_results": {"notes": ["With a gap as narrow as this crystal's, r²SCAN+rVV10 can put the wrong valley lowest, as it does in Ge.", "Through its 6 I, Y1 shares edges with 6 Y. Through its 5 I, Y2 shares edges with 2 Y, and corners with 6 Y (Y–I–Y 71 to 170°). That count leaves out Co.", "The formation energy is relative to hcp Y (ferromagnetic in r²SCAN+rVV10, unlike the real metal; the moments lower that metal by about 40 meV per Y atom), ferromagnetic fcc Co (lower in r²SCAN+rVV10 than its usual form) and solid I₂.", "The relaxed crystal is itself among the listed phases, one built by analogy with a form of Tb₇CoI₁₂.", "No lower state came from starting with parallel or opposed spins.", "The band gap is indirect, from the zone-boundary point k = (0.5, 0.5, 0) to the zone-boundary point k = (0.5, 0, 0.5). The least direct gap lies at the zone-boundary point k = (0.5, 0, 0.5). Here k is in the reciprocal axes of the conventional cell.", "Spin–orbit coupling changes the gap by at most a third, and on average narrows the direct gaps by under a third of the least one, so the bands are taken not to be inverted by it. Its band edges weren't searched for again with spin–orbit coupling, so its gap with that may be too wide.", "In r²SCAN+rVV10, a gap as narrow as this crystal's is often half the real one, or less."], "on_the_method": {"known_error": "On compounds with a large volume per atom in our tests, it missed measured formation enthalpies by 0.06 eV per atom and volumes by 1.7% on average. Its competing phases and elements may have used any of our builds. Put on one zero, their energies agreed within 0.13 meV per atom in nine of ten, but about one magnetic run in fifty ended in another state."}}, "run_times": {"relaxation_and_ground_state": ["Our DFT code, r²SCAN+rVV10 single point, 12 runs: from 11 s (20 atoms, 32 k-points, light settings) to 1.8 min (40 atoms, 16 k-points, spin-polarised, light settings) on 16 vCPUs (AMD EPYC), summing to 6.4 min.", "Our DFT code, r²SCAN+rVV10 single point, 2 runs (20 atoms, 3×3×3 k-mesh): 17 s (light settings) and 24 s on 4 vCPUs (AMD EPYC).", "Our DFT code, r²SCAN+rVV10 relaxation, 2 runs (20 atoms): 8 s (4×4×4 k-mesh, 2 steps) and 20 s (3×3×3 k-mesh, 6 steps) on 16 vCPUs (AMD EPYC).", "Our DFT code, r²SCAN+rVV10 single point with band energies, 3 runs (20 atoms, 28 k-points): from 15 s (bands at 15 k-points) to 32 s (bands at 51 k-points) on 16 vCPUs (AMD EPYC), summing to 72 s.", "Our DFT code, r²SCAN+rVV10+SOC single point with band energies (20 atoms, 3×3×3 k-mesh, bands at 8 k-points): 36 s on 16 vCPUs (AMD EPYC).", "Together these used 2.4 vCPU-hours."]}}